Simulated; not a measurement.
{"formula": "RhPd2Ag", "space_group": "R-3m", "property": "magnetic ground state among collinear orders", "method": {"name": "r²SCAN", "program": "dft", "known_error": "On metals with no moment on V to Ni or in an f shell in our tests, it told rightly whether a magnet has a net moment or is an antiferromagnet in 4 of 7, gave moments to 7 of 18 that have no magnetic order, and made weak magnets' moments several times too large. Its competing phases and elements may have used any of our builds. Put on one zero, their energies agreed within 0.13 meV per atom in nine of ten, but about one magnetic run in fifty ended in another state."}, "notes": ["The moments are spins alone, and a site's is that within a sphere whose radius is about 0.4 of its atom's shortest bond.", "r²SCAN can give a metal moments that are too large, or that the real one lacks, and can choose the wrong order."], "caution": "Some of these results are doubtful; see the notes after them.", "values": {"magnetic_order": "ferromagnetic", "kind_of_order_is_decided_in_this_method": true, "net_moment_μB_per_formula_unit": 1.78, "magnetisation_T": 0.34, "site_moments_μB": {"Rh": 1.18, "Pd": 0.33}, "spin_polarisation_at_fermi_level_percent": -43, "list_of_orders": [{"order": "parallel spins", "energy_meV_per_magnetic_atom": 0}, {"order": "spins opposed in none of the Rh–Rh pairs at 2.78 Å and all at 9.27 Å (0.8 μB on Rh)", "energy_meV_per_magnetic_atom": 10.8}, {"order": "spins opposed in 2/3 of the Rh–Rh pairs at 2.78 Å and 2/3 at 9.27 Å (0.2 μB on Rh)", "energy_meV_per_magnetic_atom": 39}, {"order": "no moments", "energy_meV_per_magnetic_atom": 41}]}, "structure": {"cell": {"a": 2.777, "c": 27.367}, "sites": [["Rh", "3a", 0, 0, 0], ["Pd", "6c", 0, 0, 0.2526], ["Ag", "3b", 0, 0, 0.5]], "relaxed_in": "r²SCAN", "starting_structure": "a calculated one from the Alexandria database"}, "ground_state": {"method": "r²SCAN", "program": "dft", "energy_above_hull_meV_per_atom": 78}, "notes_on_the_results": {"notes": ["By their coarse meshes of k-points, the list's energies can be several meV off.", "The polarisation is averaged over about 0.1 eV, and is negative since it favours the minority spin.", "This is the lowest state found from nine collinear starts. The list's distances and energies, per Rh, are from rougher runs with fewer k-points, on the structure relaxed from parallel spins. With the two compared states relaxed and with the full k-points, the best other state lies 9.1 meV per Rh higher. The list leaves out further states, from +43 up.", "The ground state leaves out spin–orbit coupling, which is strong on Rh, and can change or remove the moments, and with them the order and any gap."]}}